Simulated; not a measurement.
{"formula": "Co2Rh5Ir3", "space_group": "C2/m", "property": "magnetic ground state among collinear orders", "method": {"name": "r²SCAN", "program": "dft", "known_error": "On metals of V to Ni other than oxides and halides in our tests, it told rightly whether a magnet has a net moment or is an antiferromagnet in 82 of 96, made strong magnets' net moments 14% too large on average, and gave moments to 13 of 22 that have no magnetic order. Its competing phases and elements may have used any of our builds. Put on one zero, their energies agreed within 0.13 meV per atom in nine of ten, but about one magnetic run in fifty ended in another state."}, "notes": ["The moments are spins alone, and a site's is that within a sphere whose radius is about 0.4 of its atom's shortest bond.", "A label such as Rh2 counts that element's sites, in the structure's order.", "The values with spin–orbit coupling rest on a further run, with no atom moved and the spins started along c. All the others leave it out.", "r²SCAN puts the magnetic metals Cr, Fe and Co too low in energy beside many of their compounds, so one that has been made can seem unstable, most of all where that element is among its competing phases.", "Plain r²SCAN's moments in the antiferromagnetic metals that we tested were about right where the measured ones are large, but 1 to 2 μB too high where those are about 2 μB or less. Plain r²SCAN also gives moments, small or large, to many metals that have no magnetic order."], "caution": "Some of these results are doubtful; see the notes after them.", "structure": {"cell": {"a": 8.83, "b": 2.679, "c": 11.593, "beta": 101.62}, "sites": [["Co", "4i", 0.4006, 0, 0.8016], ["Rh", "2a", 0, 0, 0], ["Rh", "4i", 0.1979, 0, 0.3944], ["Rh", "4i", 0.2989, 0, 0.1011], ["Ir", "2d", 0, 0.5, 0.5], ["Ir", "4i", 0.0989, 0, 0.7035]], "relaxed_in": "r²SCAN", "starting_structure": "a calculated one from the Alexandria database"}, "values": {"magnetic_order": "antiferromagnetic", "kind_of_order_is_decided_in_this_method": true, "net_moment_μB_per_formula_unit": 0.0, "site_moments_μB": {"Co": [2.1, -2.1], "Rh2": [0.13, -0.13], "Rh3": [0.19, -0.19], "Ir2": [0.22, -0.22]}, "with_spin_orbit": {"sizes_of_spin_moments_μB": {"Co": 2.09, "Rh": {"from": 0.0, "to": 0.2}, "Ir": {"from": 0.0, "to": 0.21}}}, "without_it_on_the_same_k_points": {"sizes_of_spin_moments_μB": {"Co": 2.1, "Rh": {"from": 0.0, "to": 0.2}, "Ir": {"from": 0.0, "to": 0.23}}}, "list_of_orders": [{"order": "the ground state's order (spins opposed in none of the Co–Co pairs at 2.68 Å, all at 4.60 Å, none at 4.61 Å and all at 7.09 Å)", "energy_meV_per_magnetic_atom": -30}, {"order": "spins opposed in none of the Co–Co pairs at 2.68 Å, none at 4.60 Å, none at 4.61 Å and all at 7.09 Å", "energy_meV_per_magnetic_atom": -20}, {"order": "spins opposed in none of the Co–Co pairs at 2.68 Å, all at 4.60 Å, none at 4.61 Å and none at 7.09 Å", "energy_meV_per_magnetic_atom": -16.5}, {"order": "parallel spins", "energy_meV_per_magnetic_atom": 0}, {"order": "spins opposed in all of the Co–Co pairs at 2.68 Å, none at 4.60 Å, half at 4.61 Å and half at 7.09 Å", "energy_meV_per_magnetic_atom": 73}]}, "ground_state": {"method": "r²SCAN", "program": "dft", "energy_above_hull_meV_per_atom": 45}, "notes_on_the_results": {"notes": ["By their coarse meshes of k-points, the list's energies can be several meV off.", "Spins are parallel out to 2.68 Å, and opposed in all of the Co–Co pairs at 4.58 Å and in none at 4.61 Å. The spins form alternating (001) layers, 4.5 to 6.8 Å apart.", "This is the lowest state found from 13 collinear starts. The list's distances and energies, per Co, are from rougher runs with fewer k-points, on the structure relaxed from parallel spins. With the two compared states relaxed and with the full k-points, this state lies 30 meV per Co below parallel spins. The list leaves out further states, from +5.4 up."]}}